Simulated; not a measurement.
{"material": "amorphous SiO₂/largely crystalline HfO₂ with an oxide layer of 75% Dy and 25% Lu", "family": "dipole layers between amorphous silica and largely crystalline hafnia", "design": {"dopant": "Dy", "codopant": "Lu", "share": 25}, "added_cations_1e14_per_cm2": {"Dy": 5.44, "Lu": 1.81}, "method": "Learned potentials made this structure. NEP89 quenched the two films, and PET-MAD relaxed them, and then, with every mass set to 25 u, melted the middle of the stack at 5000 K, held it at 3200 K for 4.5 ps, cooled it to 1400 K in 9 ps and then to 100 K, and relaxed it. r²SCAN in our DFT code at 500 eV (PAW, Γ point, dipole correction) then relaxed it for up to 12 steps, towards 0.12 eV/Å. Atoms tagged 0 stayed where the potentials put them, and those tagged 2 moved as one body. The undoped stacks' and crystalline oxides' values were calculated beforehand in our DFT code, with the same PAW files. A threshold shift is the vacuum step of a blank, which is the same stack with a layer of HfO₂, less this stack's. The learned potential is poor for open 4f shells, so it melted Y in place of Dy, and only the DFT relaxation tells the two apart. There Dy is trivalent, with its 4f electrons held in the core, so their levels are left out of the gap.", "check_against_measurements": "This method missed its check: for six elements, differences between mean shifts were 0.32 V off, where 0.25 was allowed and predicting no change gives 0.44. That supports a large change's direction, and not its size. The other quantities are unchecked. Measured with Dy alone, in other stacks: about −0.25 V from a 1 nm cap, of which an unknown share reached the interface (Van Elshocht et al., Journal of Vacuum Science and Technology B 27, 209, 2009). No measured shift was compared for Lu.", "limits": "There is no silicon channel, gate metal or fixed charge, and the layer was put at the interface by hand. The potentials have no explicit long-range electrostatics. PET-MAD's energies favour large dipoles more than r²SCAN's do, so it probably exaggerates differences between layers. The slab's free faces can set its gap. The melt's height is fixed by an assumed volume for each oxide, which the added thickness mostly repeats.", "note": "This is one small glass. Its step scatters from glass to glass by 0.6 to 1.2 V, depending on the layer, so only the mean of many is a prediction. A state's shares are as our DFT code divides it among the atoms, and another division would give other shares.", "caution": "Some of these results are doubtful; see the notes after them.", "zero_of_the_shifts": "The blank only adds HfO₂ to HfO₂, which should shift nothing, yet its vacuum step lies 0.26 ± 0.05 V from that of the stack with no layer, for an unknown cause. So the zero of these shifts is unsure by about that much, and those from the blank were mostly more negative than the measured ones.", "threshold_shift_of_all_cells_V": {"mean": -0.38, "standard_error": 0.07, "cells": 128, "mean_from_the_stack_with_no_layer": -0.116}, "r2SCAN": {"vacuum_step_hafnia_less_silica_eV": -1.717, "slab_gap_eV": 4.153, "highest_filled_state_shares": {"O": 0.96, "Si": 0.03, "Hf": 0.0, "Dy": 0.01, "Lu": 0.0}, "lowest_empty_state_shares": {"O": 0.4, "Si": 0.0, "Hf": 0.59, "Dy": 0.01, "Lu": 0.0}, "threshold_shift_V": 0.022, "largest_force_left_eV_per_angstrom": 0.11, "dopants": {"Dy": {"effective_coordination_number": 4.84, "oxygen_bond_angstrom": 2.243, "share_of_its_oxygens_on_Si": 0.62, "share_of_its_oxygens_on_Hf": 0.42}, "Lu": {"effective_coordination_number": 5.47, "oxygen_bond_angstrom": 2.25, "share_of_its_oxygens_on_Si": 0.83, "share_of_its_oxygens_on_Hf": 0.25}}, "Si_O_Si_bridges": 36, "oxygens_on_one_Si": 24, "O_O_bonds": 0}, "structure_from_the_learned_potentials": {"cell_angstrom": [10.5, 10.5, 29.0], "elements": "O O O O O Si Si O O O O O O O Si O O Si O O O Si Si Si Si O O Si O O O Si O Si O O O O O O O Si O O O Si O Si O O Si Si O O Si O Si O O Si Si O O O Si O Si O O Si O Si O O O O Hf Hf O Hf Hf O O O O O O O O Hf O O Hf Hf O Hf O Hf Hf O O O Hf O Hf Hf O Hf O Hf O O O O Hf O Hf Hf O Hf O Hf O Hf O O O O O O O O O O O O O O O Hf Hf Hf O O O Dy Dy Dy O Lu Dy O O O O O Dy O O Lu O Dy O O", "tags": "00010000110000011110000101110100111110010010011010111110110100111001111021121221221111122221212221111121122211212212122211121112221211222121211211111111111111111111", "positions_angstrom": [[8.595, 2.858, 5.098], [7.49, 2.323, 7.408], [4.572, 2.184, 7.693], [4.2, 4.422, 12.257], [8.938, 7.068, 8.35], [7.246, 3.088, 5.999], [4.482, 1.883, 6.103], [7.182, 4.684, 6.282], [5.106, 1.568, 15.589], [4.802, 0.091, 9.417], [0.291, 10.341, 7.763], [3.583, 8.041, 5.646], [9.866, 8.601, 6.056], [5.073, 6.066, 6.21], [10.054, 2.414, 5.7], [6.189, 3.449, 14.02], [9.86, 5.302, 12.272], [4.237, 1.61, 9.155], [4.622, 2.562, 10.387], [5.875, 2.416, 5.419], [7.478, 7.368, 6.248], [3.532, 6.531, 6.25], [8.811, 2.454, 8.33], [6.961, 9.792, 14.034], [6.568, 6.095, 6.785], [8.331, 3.943, 9.008], [2.656, 1.109, 9.294], [0.647, 1.076, 16.637], [2.935, 6.519, 7.771], [3.492, 4.817, 9.721], [10.207, 0.818, 5.362], [3.209, 9.513, 6.234], [9.849, 0.594, 15.848], [9.859, 9.159, 13.244], [10.497, 0.136, 12.843], [2.722, 9.238, 13.66], [9.05, 1.221, 9.346], [2.65, 5.409, 5.436], [6.499, 6.269, 8.406], [6.059, 4.686, 10.349], [4.184, 0.282, 5.858], [2.167, 3.931, 5.978], [1.095, 5.821, 9.517], [8.343, 9.506, 7.875], [10.048, 2.59, 7.31], [7.304, 5.194, 9.4], [2.715, 2.254, 13.003], [9.527, 10.202, 8.772], [8.163, 5.941, 10.596], [0.786, 3.398, 5.274], [4.584, 4.157, 10.664], [4.099, 8.653, 14.333], [9.915, 9.353, 10.056], [2.647, 9.35, 10.606], [0.135, 4.566, 13.485], [2.064, 4.099, 7.612], [3.231, 10.005, 9.288], [2.004, 7.195, 16.004], [1.741, 9.798, 5.638], [6.442, 2.2, 14.912], [8.673, 8.107, 7.08], [3.147, 9.31, 7.836], [7.987, 4.662, 17.614], [0.366, 1.061, 18.276], [8.239, 5.059, 12.018], [3.262, 2.797, 5.573], [2.335, 5.307, 8.683], [7.351, 5.819, 13.089], [8.219, 9.445, 13.024], [3.052, 3.785, 13.325], [0.126, 7.998, 12.43], [0.245, 10.005, 6.172], [4.026, 2.679, 23.835], [5.258, 2.615, 20.089], [10.471, 8.514, 17.834], [1.585, 2.678, 23.896], [9.325, 0.847, 19.724], [2.734, 4.428, 23.47], [9.234, 7.927, 21.881], [6.681, 9.57, 18.717], [0.146, 6.177, 22.371], [9.275, 9.682, 23.832], [3.136, 1.837, 17.95], [10.368, 6.236, 20.226], [3.922, 7.061, 14.072], [1.881, 0.034, 16.339], [10.02, 3.114, 13.859], [9.274, 2.682, 23.834], [6.833, 2.68, 23.889], [2.733, 0.927, 23.469], [6.514, 0.93, 22.07], [4.777, 6.162, 20.288], [7.98, 4.429, 23.463], [1.383, 2.954, 18.663], [1.584, 9.676, 23.894], [0.147, 2.679, 22.365], [9.237, 0.936, 21.878], [9.06, 9.349, 16.511], [1.893, 8.589, 17.39], [7.924, 9.566, 20.189], [7.044, 0.967, 13.897], [7.308, 9.356, 15.527], [2.733, 7.926, 23.471], [5.707, 6.098, 16.107], [6.705, 6.21, 17.888], [5.395, 6.18, 22.361], [6.51, 4.43, 22.072], [7.981, 7.928, 23.463], [5.457, 0.678, 18.148], [3.922, 1.047, 19.743], [3.986, 0.93, 21.884], [5.144, 9.752, 20.264], [6.834, 6.18, 23.887], [4.027, 9.682, 23.841], [4.05, 7.994, 19.756], [3.985, 7.934, 21.884], [9.306, 7.914, 19.739], [7.983, 0.93, 23.461], [1.262, 0.928, 22.08], [0.149, 9.677, 22.365], [7.873, 6.223, 19.679], [9.112, 4.546, 19.669], [5.363, 4.616, 18.238], [5.396, 2.679, 22.362], [8.131, 2.632, 19.513], [7.981, 8.058, 17.862], [0.008, 2.684, 20.245], [1.26, 4.43, 22.084], [1.586, 6.177, 23.902], [4.029, 6.18, 23.838], [3.15, 9.771, 18.664], [6.834, 9.68, 23.889], [5.484, 9.262, 13.634], [10.437, 9.641, 20.264], [9.231, 4.435, 21.879], [3.982, 4.433, 21.881], [9.275, 6.179, 23.843], [2.704, 2.662, 20.221], [1.262, 7.924, 22.082], [3.945, 0.486, 16.727], [5.395, 9.68, 22.366], [4.044, 4.299, 19.786], [5.52, 7.9, 18.42], [6.511, 7.93, 22.072], [8.255, 0.217, 17.965], [8.843, 1.72, 12.66], [10.095, 7.164, 10.155], [3.518, 5.651, 16.634], [10.101, 8.646, 14.797], [1.475, 7.163, 13.993], [2.139, 0.239, 12.2], [1.706, 4.753, 13.038], [7.579, 2.506, 16.033], [4.11, 9.118, 15.915], [10.423, 4.302, 18.175], [2.774, 7.189, 18.486], [6.623, 2.744, 18.053], [8.12, 3.46, 11.823], [2.673, 4.521, 18.345], [5.555, 5.442, 14.04], [0.95, 2.65, 16.451], [9.543, 3.874, 16.173], [3.559, 4.343, 14.779], [0.03, 5.453, 14.843]]}, "structure_after_r2SCAN": {"cell_angstrom": [10.5, 10.5, 29.0], "elements": "O O O O O Si Si O O O O O O O Si O O Si O O O Si Si Si Si O O Si O O O Si O Si O O O O O O O Si O O O Si O Si O O Si Si O O Si O Si O O Si Si O O O Si O Si O O Si O Si O O O O Hf Hf O Hf Hf O O O O O O O O Hf O O Hf Hf O Hf O Hf Hf O O O Hf O Hf Hf O Hf O Hf O O O O Hf O Hf Hf O Hf O Hf O Hf O O O O O O O O O O O O O O O Hf Hf Hf O O O Dy Dy Dy O Lu Dy O O O O O Dy O O Lu O Dy O O", "tags": "00010000110000011110000101110100111110010010011010111110110100111001111021121221221111122221212221111121122211212212122211121112221211222121211211111111111111111111", "positions_angstrom": [[8.595, 2.858, 5.098], [7.49, 2.323, 7.408], [4.572, 2.184, 7.693], [4.37, 4.202, 12.177], [8.938, 7.068, 8.35], [7.246, 3.088, 5.999], [4.482, 1.883, 6.103], [7.182, 4.684, 6.282], [5.482, 0.996, 15.252], [4.973, 0.004, 9.284], [0.291, 10.341, 7.763], [3.583, 8.041, 5.646], [9.866, 8.601, 6.056], [5.073, 6.066, 6.21], [10.054, 2.414, 5.7], [6.408, 2.999, 13.758], [10.126, 5.027, 12.114], [4.36, 1.521, 9.137], [4.848, 2.5, 10.29], [5.875, 2.416, 5.419], [7.478, 7.368, 6.248], [3.532, 6.531, 6.25], [8.811, 2.454, 8.33], [7.315, 9.385, 13.821], [6.568, 6.095, 6.785], [8.369, 3.965, 8.939], [2.814, 0.983, 9.443], [1.08, 0.61, 16.418], [2.935, 6.519, 7.771], [3.518, 4.742, 9.689], [10.207, 0.818, 5.362], [3.209, 9.513, 6.234], [10.234, 0.189, 15.688], [10.166, 8.821, 13.103], [10.721, -0.173, 12.756], [3.062, 8.848, 13.531], [9.056, 1.226, 9.372], [2.65, 5.409, 5.436], [6.499, 6.269, 8.406], [6.128, 4.708, 10.33], [4.184, 0.282, 5.858], [2.167, 3.931, 5.978], [1.114, 5.805, 9.535], [8.343, 9.506, 7.875], [10.048, 2.59, 7.31], [7.364, 5.213, 9.381], [2.984, 1.93, 12.887], [9.527, 10.202, 8.772], [8.292, 5.857, 10.596], [0.786, 3.398, 5.274], [4.677, 4.082, 10.564], [4.443, 8.223, 14.145], [9.902, 9.393, 10.086], [2.92, 9.124, 10.578], [0.354, 4.177, 13.286], [2.064, 4.099, 7.612], [3.412, 9.896, 9.298], [2.328, 6.72, 15.779], [1.741, 9.798, 5.638], [6.777, 1.736, 14.596], [8.673, 8.107, 7.08], [3.147, 9.31, 7.836], [8.412, 4.126, 17.415], [0.822, 0.582, 18.057], [8.499, 4.818, 11.906], [3.262, 2.797, 5.573], [2.335, 5.307, 8.683], [7.702, 5.476, 13.105], [8.525, 8.878, 12.836], [3.289, 3.456, 13.222], [0.498, 7.739, 12.241], [0.245, 10.005, 6.172], [4.497, 2.167, 23.601], [5.724, 2.076, 19.856], [10.882, 8.071, 17.609], [2.056, 2.166, 23.662], [9.795, 0.356, 19.5], [3.205, 3.916, 23.236], [9.705, 7.416, 21.647], [7.118, 9.057, 18.508], [0.617, 5.665, 22.137], [9.746, 9.171, 23.597], [3.596, 1.353, 17.722], [10.832, 5.738, 19.985], [4.249, 6.647, 13.841], [2.295, -0.443, 16.118], [10.28, 2.68, 13.486], [9.745, 2.17, 23.6], [7.304, 2.168, 23.654], [3.204, 0.416, 23.235], [6.985, 0.418, 21.836], [5.233, 5.652, 20.037], [8.451, 3.917, 23.228], [1.842, 2.471, 18.438], [2.056, 9.164, 23.66], [0.618, 2.168, 22.131], [9.708, 0.424, 21.644], [9.44, 8.924, 16.314], [2.306, 8.126, 17.155], [8.386, 9.039, 19.962], [7.43, 0.551, 13.54], [7.68, 9.062, 15.344], [3.204, 7.414, 23.237], [6.052, 5.624, 15.936], [7.117, 5.673, 17.677], [5.867, 5.668, 22.127], [6.981, 3.918, 21.837], [8.452, 7.417, 23.229], [5.887, 0.151, 17.894], [4.355, 0.528, 19.516], [4.457, 0.418, 21.65], [5.602, 9.241, 20.034], [7.305, 5.668, 23.653], [4.498, 9.17, 23.607], [4.48, 7.494, 19.522], [4.456, 7.422, 21.65], [9.766, 7.417, 19.488], [8.454, 0.418, 23.227], [1.733, 0.417, 21.846], [0.62, 9.165, 22.13], [8.334, 5.736, 19.437], [9.561, 4.052, 19.424], [5.826, 4.063, 18.024], [5.867, 2.168, 22.128], [8.594, 2.14, 19.316], [8.395, 7.581, 17.617], [0.481, 2.18, 20.018], [1.731, 3.918, 21.85], [2.058, 5.665, 23.668], [4.5, 5.668, 23.604], [3.567, 9.274, 18.48], [7.306, 9.168, 23.655], [5.828, 8.842, 13.47], [10.912, 9.142, 20.034], [9.702, 3.924, 21.645], [4.454, 3.922, 21.647], [9.746, 5.667, 23.608], [3.16, 2.143, 20.004], [1.733, 7.412, 21.848], [4.378, 0.0, 16.494], [5.866, 9.169, 22.131], [4.518, 3.77, 19.562], [5.954, 7.383, 18.212], [6.983, 7.419, 21.838], [8.656, -0.205, 17.788], [9.077, 1.398, 12.137], [10.134, 7.151, 10.141], [3.871, 5.228, 16.481], [10.452, 8.248, 14.622], [1.815, 6.75, 13.764], [2.373, -0.07, 12.213], [1.944, 4.418, 12.919], [7.894, 2.052, 15.734], [4.448, 8.588, 15.757], [10.854, 3.778, 17.933], [3.198, 6.713, 18.237], [7.09, 2.189, 17.839], [8.327, 3.253, 11.576], [3.113, 4.048, 18.178], [5.844, 5.021, 13.868], [1.412, 2.171, 16.212], [9.923, 3.289, 15.944], [3.824, 3.949, 14.673], [0.224, 4.95, 14.703]]}, "notes_on_the_results": {"known_limit": "Where our DFT code holds a lanthanide's 4f shell in the core, it uses pslibrary's PAW files with an added f projector. That projector was set by agreement with VASP, so a repeat in VASP isn't wholly independent. "}, "run_times": ["melt and quench of 2 cells with the learned potential PET-MAD, 64 runs (164 atoms): 1,991 to 6,834 s each on 4 vCPUs (AMD EPYC, Intel Xeon).", "r²SCAN relaxation in our DFT code, 128 runs (164 atoms): 151 to 884 s each on 16 vCPUs (AMD EPYC, Intel Xeon).", "HSE06 single point in our DFT code, 4 runs (164 atoms): 485 to 964 s each on 16 vCPUs (AMD EPYC, Intel Xeon)."]}